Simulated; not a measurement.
{"formula": "Pd2Sb", "space_group": "Cmc2_1", "property": "Seebeck coefficient against doping and temperature", "of": {"carriers": "holes"}, "method": {"name": "Boltzmann equation at a constant relaxation time, on HSE06's bands with spin–orbit coupling, as our own script fitted them to its levels and r²SCAN's", "program": "Our DFT code and BoltzTraP2 26.3.1", "known_error": "In our tests on five undoped semimetals at 300 K, it had the wrong sign in two, and missed the measured coefficients by 8 to 79 μV/K, while it gave another, Fe₂VAl, a false gap of about 1 eV. In later tests with our DFT code on ScAs and WSi₂, whose bands overlap by over 1 eV, it had the right signs, and missed their small coefficients by up to 7 μV/K. Our only test on a doped crystal whose bands overlap by over 0.1 eV in r²SCAN was Cu₃SbSe₄, which is really a semiconductor, and there it missed measured coefficients by up to 370 μV/K. Our checks add no k-points between the lines that a note describes, so a value can occasionally be off by several times what they show, above all where many bands cross near an edge, as in a supercell."}, "notes": ["Each mass is that of one parabolic band with as many holes and the same conductivity or Seebeck coefficient. Those are of the holes alone, and count the undoped crystal's own among them.", "The values without an axis are for grains of all orientations side by side.", "While one sign of carrier conducts, the coefficient depends on how the relaxation time changes with energy, and not on its length. The second set of values has scattering in proportion to the density of states, which in doped crystals missed measurements by more, nearly always falling short, and sometimes had the wrong sign. Among undoped semimetals it had the measured sign in CoSi, NbP, NbAs, TaAs and ScAs, but on r²SCAN's bands not in Fe₂VAl.", "Doping only moves the Fermi level in the static crystal's bands, which is crude at 10²¹ per cm³. Phonon drag and polarons are left out, and whether the crystal can be so doped or so heated isn't calculated."], "caution": "Some of these results are doubtful; see the notes after them.", "values": {"net_doping_per_cm3": [1e+18, 1e+19, 1e+20, 1e+21], "seebeck_coefficient_microvolt_per_K": {"300 K": [-3, -3, -4, -1], "600 K": [-1, -1, -1, 4], "900 K": [4, 4, 4, 11]}, "seebeck_coefficient_with_scattering_by_density_of_states_microvolt_per_K": {"300 K": [-4, -4, -4, -7], "600 K": [-9, -9, -10, -12], "900 K": [-14, -14, -14, -15]}, "seebeck_coefficient_by_axis_microvolt_per_K": {"a": {"300 K": [-2, -2, -2, 1], "600 K": [0, 0, 0, 7], "900 K": [4, 4, 5, 13]}, "b": {"300 K": [2, 2, 1, -2], "600 K": [7, 7, 6, 5], "900 K": [15, 15, 15, 15]}, "c": {"300 K": [-10, -10, -10, -5], "600 K": [-12, -12, -12, -3], "900 K": [-7, -7, -7, 2]}}, "conductivity_over_relaxation_time_1e18_per_ohm_m_s": {"300 K": [220, 220, 220, 210], "600 K": [220, 220, 220, 220], "900 K": [220, 220, 220, 220]}, "conductivity_over_relaxation_time_by_axis_1e18_per_ohm_m_s": {"a": {"300 K": [260, 260, 260, 260], "600 K": [270, 270, 270, 270], "900 K": [270, 270, 270, 280]}, "b": {"300 K": [200, 200, 210, 200], "600 K": [200, 200, 200, 200], "900 K": [200, 200, 200, 210]}, "c": {"300 K": [190, 190, 180, 170], "600 K": [190, 190, 190, 180], "900 K": [190, 190, 190, 190]}}, "undoped_seebeck_coefficient_microvolt_per_K": {"300 K": -3, "600 K": -1, "900 K": 4}, "undoped_seebeck_coefficient_with_scattering_by_density_of_states_microvolt_per_K": {"300 K": -4, "600 K": -9, "900 K": -14}, "undoped_seebeck_coefficient_by_axis_microvolt_per_K": {"a": {"300 K": -2, "600 K": 0, "900 K": 4}, "b": {"300 K": 2, "600 K": 7, "900 K": 15}, "c": {"300 K": -10, "600 K": -12, "900 K": -7}}, "undoped_conductivity_over_relaxation_time_1e18_per_ohm_m_s": {"300 K": 220, "600 K": 220, "900 K": 220}, "undoped_conductivity_over_relaxation_time_by_axis_1e18_per_ohm_m_s": {"a": {"300 K": 260, "600 K": 270, "900 K": 270}, "b": {"300 K": 200, "600 K": 200, "900 K": 200}, "c": {"300 K": 190, "600 K": 190, "900 K": 190}}, "undoped_carriers_of_each_sign_per_cm3": {"300 K": 1e+21, "600 K": 1.1e+21, "900 K": 1.2e+21}, "fermi_level_below_the_valence_band_top_eV": {"300 K": [0.61, 0.61, 0.62, 0.7], "600 K": [0.61, 0.61, 0.62, 0.7], "900 K": [0.61, 0.61, 0.62, 0.69]}, "conductivity_mass_in_electron_masses": {"300 K": [0.31, 0.31, 0.31, 0.34], "600 K": [0.31, 0.31, 0.32, 0.34], "900 K": [0.33, 0.33, 0.33, 0.36]}, "seebeck_mass_in_electron_masses": {"300 K": [0.8, 0.8, 0.83, 1.2], "600 K": [0.91, 0.91, 0.94, 1.2], "900 K": [1.0, 1.0, 1.0, 1.2]}, "highest_power_factor_over_relaxation_time_1e10_W_per_m_K2_s": {"600 K": 0.32, "900 K": 2.5}, "doping_at_that_power_factor_per_cm3": {"600 K": 1e+21, "900 K": 1e+21}, "seebeck_coefficient_at_that_power_factor_microvolt_per_K": {"600 K": 4, "900 K": 11}, "overlap_of_these_bands_eV": 1.05}, "structure": {"cell": {"a": 3.459, "b": 17.542, "c": 6.958}, "sites": [["Pd", "4a", 0, 0.0384, 0], ["Pd", "4a", 0, 0.1752, 0.3969], ["Pd", "4a", 0, 0.3298, 0.5506], ["Pd", "4a", 0, 0.4135, 0.1772], ["Sb", "4a", 0, 0.2048, 0.7768], ["Sb", "4a", 0, 0.4426, 0.806]], "relaxed_in": "r²SCAN", "starting_structure": "a calculated one from the Materials Project"}, "ground_state": {"method": "r²SCAN", "program": "our DFT code", "energy_above_hull_meV_per_atom": 0, "magnetic_order": "none"}, "notes_on_the_results": {"notes": ["The bands are r²SCAN's, corrected by a fit to HSE06's own levels at 54 k-points. Near the edges the fit misses a point that is left out of it by about 16 meV, on average.", "The bands have an overlap of 1.05 eV. A narrow gap or an overlap can change much with the method, and these results with it.", "Within 0.3 eV of their top, the valence bands have maxima at a point near k = (0.2, 0, 0.42) (4 valleys, in one spin–orbit branch), at a point near k = (0.2, 0, 0.42) (4 valleys, in one spin–orbit branch, 0.02 eV lower) and at a point near k = (0.19, 0.01, 0.5) (2 valleys, 0.22 eV lower). Here k is in the reciprocal axes of the conventional cell. Valleys with a barrier of under 15 meV between them count as one. Where the coupling parts the spins, a valley that is named for a point may lie beside it. Where two bands cross, the interpolation can make the crossing look like a valley.", "The sums count the calculated bands' states within 1.2 eV of the band edges, with BoltzTraP2's limit on the Fermi function's argument (fd._FD_XMAX) set to 60. For the second set, our script finds the mean squared velocity at each energy in bins of 0.005 meV, on up to eight randomly shifted k-meshes.", "BoltzTraP2 interpolated the bands from 2,300 k-points that symmetry leaves distinct, and misses further points in and around the overlap by about 4 meV. The crystal's lattice planes lie up to 8.8 Å apart, so each k-point near a band edge was put on a line of 16 across the zone, at right angles to those planes. As a check, the sums were repeated with lines of half as many, and with a Fourier series that is smoother from one line to the next, and on a coarser mesh of the interpolated bands, each time with other random shifts. That changes the given tables of Seebeck coefficients and conductivities by 1% or less, with a coefficient's size taken as at least 86 μV/K and at most 500.", "If the real crystal has a gap, even HSE06 may leave it too narrow or closed, since the structure was relaxed without one, which can move the bonds that set it.", "The undoped crystal's own electrons and holes change the coefficient by 10 μV/K or more up to 10²¹ per cm³ at 300 K, up to 10²¹ at 600 K and up to 10²¹ at 900 K, and the second set's often at heavier doping and lower temperature too. Those values, of which some even have their sign reversed, hang on the overlap, and on giving electrons and holes the same relaxation time.", "The undoped values hang on the overlap, and the coefficient above all on the assumption that electrons and holes have the same relaxation time. At 900 K the two sets disagree even in its sign, so the bands alone don't settle it.", "The highest power factor is sought among the dopings of 10¹⁷ to 10²¹ per cm³ that give the coefficient the carriers' own sign, and leave the Fermi level within 0.5 eV of the overlap. At 600 and 900 K it is still rising at one of those limits. At 300 K there is no such doping. At 600 and 900 K its coefficient is under 100 μV/K in size, so the carriers' own conduction of heat would leave a poor thermoelectric.", "The remaining notes are on the crystal's structure and ground state.", "An estimate puts this formula's other structure higher. It rests on a stored DFT result in ABINIT's r²SCAN, shifted by a fit to the scale of our DFT code's r²SCAN. Only the shift depends on a structure that a learned potential relaxed."]}, "run_times": {"this_property": ["Our DFT code, r²SCAN+SOC single point with band energies, 17 runs (12 atoms, 240 k-points): from 36 s (bands at 3 k-points) to 78 s (bands at 71 k-points) on 16 vCPUs (AMD EPYC), summing to 18 min.", "Gaussian-process model of a hybrid's correction to the bands, 4 runs: 2 to 3 s each on 4 vCPUs (Intel Xeon), summing to 10 s.", "Our DFT code, HSE06+SOC single point with band energies, 7 runs (12 atoms, 36 k-points, bands at 6 k-points, light settings): 1.9 to 2.6 min each on 32 vCPUs (AMD EPYC), summing to 16 min.", "Our DFT code, r²SCAN+SOC single point with band energies, 20 runs (12 atoms, 240 k-points): from 88 s to 3.5 min (both of those: bands at 74 k-points) on 16 vCPUs (Intel Xeon), summing to 41 min.", "BoltzTraP2, band interpolation and Boltzmann transport, 4 runs (12 atoms, 24 bands): from 2.0 min to 4.8 min (both of those: 2,300 irreducible k-points) on 4 vCPUs, summing to 12 min.", "BoltzTraP2, band interpolation and search for valleys (12 atoms, 24 bands, 817 irreducible k-points): 41 s on 4 vCPUs (Intel Xeon).", "Together these used 25 vCPU-hours."]}}